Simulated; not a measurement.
{"formula": "Sc3CoC4", "space_group": "Immm", "property": "magnetic moments under pressure", "method": {"name": "r²SCAN, from cells of slightly less and more volume with the shape and atoms relaxed, at 0 K", "program": "dft", "known_error": "In our tests of r²SCAN on three strongly magnetic metals, the net moment's fall with pressure was within 12% of the measured one in two of them, but three times too small in YFe₂, and in 29 crystals whose d ln m/d ln V was 1 or more, another meta-GGA found no magnetic order in half, and typically differed by a factor of two in the rest."}, "caution": "The crystal's structure or ground state is in some doubt; see the notes after the results.", "structure": {"cell": {"a": 3.429, "b": 4.324, "c": 11.922}, "sites": [["Sc", "2a", 0, 0, 0], ["Sc", "4j", 0.5, 0, 0.3118], ["Co", "2c", 0.5, 0.5, 0], ["C", "8l", 0, 0.3324, 0.3764]], "relaxed_in": "r²SCAN", "starting_structure": "a measured one from the Crystallography Open Database"}, "values": {"log_moment_slope_with_log_volume": 10.3, "hydrostatic_bulk_modulus_GPa": 182}, "ground_state": {"method": "r²SCAN", "program": "dft", "energy_above_hull_meV_per_atom": 0, "magnetic_order": "antiferromagnetic"}, "notes_on_the_results": {"notes": ["With 2% less and more volume (steps of 0.02 in ln V), and the shape and atoms relaxed, in the same magnetic order, the pressure changes by +3.83 and −3.46 GPa, which is a bulk modulus of 182 GPa. Each 1% of volume changes a by 0.35%, b by 0.31% and c by 0.34%.", "The integral of the spin density's size, which is 0.11 μB per atom, changes by −20.71% when squeezed and by +20.40% when stretched, so d ln m/d ln V is 10.28.", "The remaining notes are on the crystal's structure and ground state.", "DFT often gives a metal weak moments that the real one lacks, so this one's may not be real."]}, "run_times": {"this_property": ["r²SCAN relaxation in a fixed cell, 8 runs (16 atoms, 525 k-points, spin-polarised): from 84 s (3 steps) to 3.4 min (5 steps) on 16 vCPUs (AMD EPYC), summing to 18 min."]}}